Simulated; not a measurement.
{"property": "binding of a point defect to a dislocation", "host": "Si", "host_structure": "diamond-cubic", "dislocation": "perfect screw dislocation", "burgers_vector": "1/2⟨110⟩, 3.85 Å long", "line": "⟨110⟩", "form": "glide set, reconstructed with a double period, which in r²SCAN lies 0.08 eV/Å above the lowest form found", "defect": "interstitial Ta", "series": ["Interstitials at the perfect screw dislocation (glide set) in Si, by defect", "Interstitial Ta at the dislocations of Si, by dislocation", "Interstitial Ta at the perfect screw dislocation (glide set) in diamond-cubic elements, by host"], "definition": "The defect's energy in the perfect crystal less that at its best place found at the core, each over the same cell without it, so that a positive value means attraction. The defect is defined by the atoms added and removed, and may take any shape. The main value has the Fermi level at the middle of each method's own gap, and on each side the charge that HSE06 makes stable there, among those found. The cores' own bands keep their filling.", "cell": "A periodic cell of 576 atoms, 15.4 Å long along the line, has two straight dislocations of opposite sign. Each lies 19 Å from the nearest other, and the cell was strained to cancel its mean stress, except along the line. They were begun undissociated, and the cell is too small for widely split partials. One dislocation takes the defect.", "method": "Plane-wave PAW DFT in our DFT code, at 0 K, with no vibrations or spin–orbit coupling. Every run has a cutoff of 330 eV (the middle of its fade, and below the program's default for many elements) and Gaussian smearing of 0.01 eV. r²SCAN relaxed the structures, at its own lattice. The values in HSE06 and a dielectric-dependent r²SCAN hybrid (8.5% exact exchange, which is 1/ε∞ in r²SCAN) are single points on those. Each supercell's energy follows our DFT code's search for lower electronic states, magnetic ones included. The reference is a perfect supercell of 576 atoms with the same length along the line. Forces are under 0.02 eV/Å, at the k-point (¼, ¼, ¼). Charged cells have Kumagai and Oba's correction, with r²SCAN's static permittivity (a mean of 11.7), and the two cells are aligned by the potential at the atoms farthest from the cores. A charge counts only where our own test finds its carriers bound to the defect, and not spread through the cell or along a core. A carrier that only a hybrid's own relaxation would trap is missed.", "search": "At the core the learned potential PET-MAD made 96 relaxations, from unlike hollows and other places and from random leaps. At each charge of the main search another learned potential relaxed 76 starts. In 160 more in all, the interstitial had changed places with a near atom. DFT relaxed 16 structures: the lowest of those, and at other charges its own lowest. The perfect crystal was searched likewise, with 4 in DFT.", "known_errors": "This kind of calculation missed its small check against measurements. In Si, r²SCAN binds neutral O 44% and neutral B 90% more strongly than measured, and neutral Au 53% more weakly, though measurements average over sites. A weaker check of sites, mostly against images of nitride alloys, passed with 9 of 10: in eight cases in GaN, AlN and diamond (four from one experiment) r²SCAN puts the solute on the observed side of the core, as its size alone would, and in GaN it picks the dislocation that gathers more Al, but not the one that gathers more Mg. Binding energies in other hosts, and the charge levels, are unchecked. In 15 repeats, a cell with 1.8 times the atoms changed r²SCAN's binding by 0.025 eV (3%) on average, and by up to 0.08 eV (20%) for a charged dopant in GaAs. In 5, a longer line changed it by 0.016 eV (1%) on average. In 29 random cases, two searches from different seeds, one twice as wide and neither with exchanges of atoms, gave main values within 0.05 eV in 25. For a vacancy and an interstitial in SiC they differed by 0.6 and 0.7 eV (19 and 66%). In 6 cases the energy at some charge differed by over 0.1 eV, so the other charges and the levels are less sure. On 67 bindings in 14 semiconductors, r²SCAN in VASP differed by 0.024 eV (2%) on average, and at most by 0.18 eV (43%), for Cu in InP. That leaves out five in which VASP ended in another spin state, and those in which it gave no value. In 58 tests of r²SCAN, PBEsol and RPBE on small cells, these settings gave forces within 0.5% of those at 600 eV with the default cores.", "charge": {"at_the_core": 0, "in_the_perfect_crystal": 0}, "binding_energy_eV": {"r²SCAN": 1.25, "HSE06": 1.36, "dielectric-dependent r²SCAN hybrid": 1.31}, "agreement": "All find attraction. They span 0.11 eV, or 8% of their mean size.", "by_charge": {"+3": {"r²SCAN at the core": "leaves holes in a band", "r²SCAN in the perfect crystal": "not calculated"}, "+2": {"r²SCAN at the core": "not calculated", "r²SCAN in the perfect crystal": "10 Si at 2.49–2.79 Å, 3.0 μB"}, "+1": {"r²SCAN at the core": "10 Si at 2.51–3.08 Å, 0.0 μB", "r²SCAN in the perfect crystal": "10 Si at 2.45–2.86 Å, 0.0 μB", "binding_eV": {"r²SCAN": 1.17, "HSE06": 1.2}}, "0": {"r²SCAN at the core": "8 Si at 2.46–2.95 Å, 1.0 μB", "r²SCAN in the perfect crystal": "10 Si at 2.45–2.81 Å, 1.0 μB", "binding_eV": {"r²SCAN": 1.25, "HSE06": 1.36}}, "−1": {"r²SCAN at the core": "8 Si at 2.45–2.87 Å, 0.0 μB", "r²SCAN in the perfect crystal": "10 Si at 2.46–2.77 Å, 0.0 μB", "binding_eV": {"r²SCAN": 1.45, "HSE06": 1.61}}, "−3": {"r²SCAN at the core": "leaves electrons in a band", "r²SCAN in the perfect crystal": "not calculated"}}, "charge_levels": {"about": "Transitions between the charges that count, in eV above the perfect crystal's valence edge, so with no shallow, hydrogen-like ones. HSE06 has only the charges that r²SCAN makes stable in or near its gap, at the core or in the crystal. The core's are given only within the window in which the clean core stays neutral, as judged by the clean array's bands and by opening a bond to trap two carriers.", "r²SCAN": {"crystal's_gap": 0.77, "in_the_perfect_crystal": {"+2/+1": 0.13, "+1/0": 0.27, "0/−1": 0.65}, "window": [0.21, 0.57], "at_the_core": {"0/−1": 0.45}, "binding_eV_with_the_Fermi_level_at_the_window's_ends": [1.19, 1.38]}, "HSE06": {"crystal's_gap": 1.15, "in_the_perfect_crystal": {"+2/+1": 0.38, "+1/0": 0.55, "0/−1": 0.98}, "window": [0.22, 0.95], "at_the_core": {"+1/0": 0.4, "0/−1": 0.73}, "binding_eV_with_the_Fermi_level_at_the_window's_ends": [1.04, 1.57]}}, "by_place": {"about": "r²SCAN's binding at each unlike place that it relaxed, with the charge +1 there and in the perfect crystal. ", "columns": ["x from the core's middle (Å)", "y", "the clean site's volume (% over the crystal's)", "nearest atoms", "binding (eV)"], "rows": [[1.4, 1.2, 2.8, "10 Si at 2.51–3.08 Å", 1.17], [2.0, -0.2, 1.8, "8 Si at 2.46–2.91 Å", 0.8], [-1.1, 0.4, 3.2, "7 Si at 2.51–2.90 Å", 0.64], [1.4, -0.7, 3.2, "8 Si at 2.53–2.83 Å", 0.58], [-1.2, -1.7, 3.3, "7 Si at 2.37–2.81 Å", 0.48], [3.8, 4.2, 1.3, "10 Si at 2.42–2.87 Å", 0.44]]}, "structures_in_r²SCAN": {"about": "Of the main states. Atoms are given in Å from the guest, with z along the line, and at the core y normal to {111}. The crystal's nearest neighbours are 2.36 Å apart. An interstitial's clean site is the six nearest atoms of the clean cell. A Löwdin charge depends on its basis, and suits only a comparison of the two places.", "clean_core": {"period_ang": 7.7, "in_7.70_ang_of_line": {"rings_of_3_4_5_or_7_atoms": {"5": 4, "7": 8}, "atoms_without_their_four_usual_neighbours": {}}, "shortest_and_longest_bonds_ang": {"Si–Si": [2.29, 2.52]}, "least_and_greatest_bond_angle_deg": [92, 126]}, "at_the_core": {"ang_from_the_core's_middle": 1.8, "clean_site's_Voronoi_volume_percent_over_the_crystal's": 1.9, "electron's_potential_energy_at_the_clean_site_over_the_far_atoms'_eV": -0.08, "nearest_atoms": "8 Si at 2.46–2.95 Å", "host_atoms_that_moved_over_0.3_bonds": 0, "Lowdin_charge_e": 0.33, "moment_added_to_the_cell_muB": 1.0, "guest's_Hirshfeld_moment_muB": 0.39, "atoms": ["Ta 0.00 0.00 0.00", "Si 0.08 2.40 0.54", "Si -2.18 -0.75 0.94", "Si 1.66 -0.97 1.63", "Si 1.50 1.16 -1.88", "Si -1.78 -0.62 -2.04", "Si -2.10 1.65 0.96", "Si -0.50 -1.90 2.06", "Si 1.36 1.40 2.21", "Si 2.55 -1.78 -0.52", "Si 1.54 -1.05 -2.58", "Si -1.92 1.53 -2.94", "Si -0.50 -1.86 -3.52", "Si -3.11 2.38 -1.02", "Si 0.30 2.20 -3.53", "Si -0.63 -4.05 0.99"]}, "in_the_perfect_crystal": {"nearest_atoms": "10 Si at 2.45–2.81 Å", "host_atoms_that_moved_over_0.3_bonds": 0, "Lowdin_charge_e": 0.03, "moment_added_to_the_cell_muB": 1.0, "guest's_Hirshfeld_moment_muB": 0.33, "relaxation_volume_from_the_cell's_pressure_ang3": 6.5, "atoms": ["Ta 0.00 0.00 0.00", "Si 1.13 -0.79 2.03", "Si -2.32 -0.80 0.05", "Si -0.03 2.46 0.05", "Si 1.19 -0.84 -2.05", "Si 1.13 1.55 -1.95", "Si -1.09 -1.58 -1.95", "Si 2.24 -1.58 -0.03", "Si -2.29 1.62 0.01", "Si -1.15 -1.62 1.99", "Si 1.14 1.62 1.99"]}}, "run_times": ["r²SCAN relaxation of the host alone in the dipole's cell, with a search for lower electronic states, in our DFT code (576 atoms): 301 s on 32 vCPUs (AMD EPYC).", "a search of a defect's sites and shapes, with the learned potential PET-MAD, 2 runs (576 atoms): 142 to 555 s each on 16 vCPUs (AMD EPYC, Intel Xeon).", "r²SCAN relaxation of the defect in the dipole's cell, with a search for lower electronic states, in our DFT code, 16 runs (577 atoms): 47 to 74 s each on one H100.", "relaxations with a learned potential, and not DFT, 18 runs (577 atoms): 5 to 24 s each on one shared H100.", "HSE06 single point of the defect in the dipole's cell, with a search for lower electronic states, in our DFT code, 3 runs (577 atoms): 58 to 63 s each on one H100.", "HSE06 single point of the host alone in the dipole's cell, with a search for lower electronic states, in our DFT code (576 atoms): 44 s on one H200.", "r²SCAN relaxation of carriers that the clean core traps, in the dipole's cell, with a search for lower electronic states, in our DFT code, 2 runs (576 atoms): 362 to 719 s each on 32 vCPUs (AMD EPYC).", "dielectric-dependent r²SCAN hybrid single point of the defect in the dipole's cell, with a search for lower electronic states, in our DFT code (577 atoms): 80 s on one H100.", "dielectric-dependent r²SCAN hybrid single point of the host alone in the dipole's cell, with a search for lower electronic states, in our DFT code (576 atoms): 59 s on one H200.", "r²SCAN relaxation of the host alone in the perfect supercell, with a search for lower electronic states, in our DFT code (576 atoms): 321 s on 32 vCPUs (AMD EPYC).", "r²SCAN relaxation of the defect in the perfect supercell, with a search for lower electronic states, in our DFT code, 4 runs (577 atoms): 45 to 161 s each on one H100.", "HSE06 single point of the defect in the perfect supercell, with a search for lower electronic states, in our DFT code, 4 runs (577 atoms): 57 to 156 s each on one H100.", "HSE06 single point of the host alone in the perfect supercell, with a search for lower electronic states, in our DFT code (576 atoms): 47 s on one H100.", "dielectric-dependent r²SCAN hybrid single point of the defect in the perfect supercell, with a search for lower electronic states, in our DFT code (577 atoms): 93 s on one H100.", "dielectric-dependent r²SCAN hybrid single point of the host alone in the perfect supercell, with a search for lower electronic states, in our DFT code (576 atoms): 56 s on one H200."]}